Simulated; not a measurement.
{"formula": "Ba2EuPaO6", "space_group": "P2_1/c", "property": "band gap", "method": {"name": "HSE06, without phonons or spin–orbit coupling", "program": "dft", "known_error": "We have no test on trivalent europium, whose empty 4f level may set the gap, and in our tests on three chalcogenides of divalent europium, whose gaps start from 4f levels, HSE06 was 1 to 1.5 eV narrower than the measured gap."}, "notes": ["Spin–orbit coupling, which is left out, splits a partly filled f shell, and may change this gap markedly.", "The remaining notes are on the crystal's structure and ground state.", "Few compounds of Pa have been made, so a missing competing phase is likelier than usual.", "r²SCAN puts Eu's filled 4f levels too high, which narrows the gap of a compound of divalent Eu or closes it, and its volume can be 5% too small. It also binds trivalent Eu too weakly, by about 0.6 eV for each Eu atom beyond its usual error, in our test against measurement.", "r²SCAN can choose the wrong magnetic order, or give one to a crystal that really has none."], "caution": "The crystal's structure or ground state is in some doubt; see the notes after the results.", "structure": {"cell": {"a": 6.251, "b": 6.23, "c": 10.768, "beta": 125.3}, "sites": [["Ba", "4e", 0.257, 0.0228, 0.75], ["Eu", "2a", 0, 0, 0], ["Pa", "2d", 0.5, 0, 0.5], ["O", "4e", 0.1789, 0.0219, 0.2584], ["O", "4e", 0.2715, 0.7154, 0.0401], ["O", "4e", 0.3322, 0.2291, 0.0461]], "relaxed_in": "r²SCAN", "starting_structure": "a guess, made by putting other elements into another crystal's structure, and relaxing or resizing it with learned potentials"}, "values": {"band_gap_eV": 3.45, "gap_type": "direct", "valence_top_at": "Γ", "conduction_bottom_at": "Γ", "least_direct_gap_eV": 3.45, "band_gap_with_spin_orbit_eV": null}, "ground_state": {"method": "r²SCAN", "program": "dft", "energy_above_hull_meV_per_atom": 0, "band_gap_eV": 0.58, "band_gap_with_spin_orbit_eV": 0.52, "magnetic_order": "ferromagnetic", "kind_of_order_is_decided_in_this_method": false}, "notes_on_the_results": {"notes": ["Both edges belong to the majority spin.", "HSE06 with spin–orbit coupling isn't set up here for magnets. The change that the coupling makes in r²SCAN would leave a gap of 3.40 eV, but what it does to this partly filled shell there needn't hold in HSE06.", "The remaining notes are on the crystal's structure and ground state.", "Learned potentials relaxed some other structures of this formula and put them higher, and DFT didn't calculate them, so one may still be lower.", "Its Eu has a moment of about 6 μB, which marks it as trivalent, or nearly so. The real trivalent ion has no moment in its ground state, since its orbital moment, which is left out here, cancels its spin. r²SCAN also puts its one empty majority-spin 4f level at or just above the Fermi level, which closes any real gap or makes it far too narrow.", "The magnetic order is undecided, since the lowest states are too close to rank with confidence.", "The gap depends on the order: in r²SCAN and on the same k-points, another state, with opposed spins and no net moment, has a gap that is 0.08 eV wider."]}, "run_times": {"this_property": ["HSE06 single point with band energies (20 atoms, 24 k-points, bands at 7 k-points, spin-polarised): 15 min on 16 vCPUs (Intel Xeon)."]}}